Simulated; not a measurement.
{"formula": "TiRhBi", "space_group": "F-43m", "property": "relaxed structure and formation energy", "method": {"name": "r²SCAN", "program": "dft", "known_error": "On compounds other than oxides and halides in our tests, it missed measured formation enthalpies by 0.06 eV per atom and volumes by 1.6% on average. Its competing phases and elements may have used one too. Put on one zero, their energies agreed within 0.13 meV per atom in nine of ten, but about one magnetic run in fifty ended in another state."}, "notes": ["A learned potential took the relaxation's first steps, and DFT finished it. No distortion of lower symmetry was looked for, except any that an order of spins or orbitals brings, so the crystal may be unstable against one.", "The values with spin–orbit coupling rest on a further run, with no atom moved. All the others leave it out. In our tests on four compounds of Pb, formation energies lay 0.12 eV per atom below measured enthalpies on average without the coupling, and 0.03 below with it.", "The hull is built from a list of measured and predicted phases of these elements, in the same method. Most of those were relaxed by a learned potential and then loosely by DFT, which in a few left the potential's cell as it was.", "In our tests the cohesive energies of 22 transition metals missed by 0.4 eV per atom on average, and a compound carries its elements' errors in proportion.", "Without spin–orbit coupling, which lowers free atoms of Tl, Pb, Bi and Po, the cohesive energy is too high.", "The formation energy is relative to ω-Ti (lower in r²SCAN than its usual form), fcc Rh and rhombohedral Bi.", "Our list of phases has no other structure of this formula, so none was compared."], "caution": "Some of these results are doubtful; see the notes after them.", "values": {"formation_energy_eV_per_atom": -0.603, "energy_above_hull_meV_per_atom": 0, "cohesive_energy_eV_per_atom": 4.74, "band_gap_eV": 0.91, "gap_is_direct": false, "least_direct_gap_eV": 1.68, "density_g_per_cm3": 9.88, "volume_Å3_per_atom": 20.16, "magnetic_order": "none", "formation_energy_with_spin_orbit_eV_per_atom": -0.553, "band_gap_with_spin_orbit_eV": 0.87, "least_direct_gap_with_spin_orbit_eV": 1.62, "dimensions_of_bonding": 3, "is_polar": false, "nearest_neighbours_Å": {"Rh–Bi": 2.7, "Ti–Rh": 2.7}, "neighbours": {"Ti": "4 Rh at 2.70 Å and 6 Bi at 3.12 Å", "Rh": "4 Ti at 2.70 Å and 4 Bi at 2.70 Å", "Bi": "4 Rh at 2.70 Å and 6 Ti at 3.12 Å"}, "lowest_mixture_of_other_formulas": [{"formula": "TiRh", "space_group": "Cmcm", "share_of_atoms": 0.667, "formation_energy_eV_per_atom": -0.814, "structure_is_by_analogy": true}, {"formula": "Bi", "share_of_atoms": 0.333}], "energy_above_that_mixture_meV_per_atom": -60}, "structure": {"cell": {"a": 6.231}, "sites": [["Ti", "4a", 0, 0, 0], ["Rh", "4c", 0.25, 0.25, 0.25], ["Bi", "4b", 0.5, 0.5, 0.5]], "relaxed_in": "r²SCAN", "before_relaxation": {"source": "a calculated one from the Open Quantum Materials Database", "space_group": "F-43m", "cell": {"a": 6.263}, "sites": [["Ti", "4a", 0, 0, 0], ["Rh", "4c", 0.25, 0.25, 0.25], ["Bi", "4b", 0.5, 0.5, 0.5]]}}, "notes_on_the_results": {"notes": ["The relaxed crystal is itself among the listed phases, one from OQMD.", "No moments survive from a start with parallel spins.", "The band gap is indirect, from Γ to X. The least direct gap lies at a point near k = (0.23, 0.23, 0). Here k is in the reciprocal axes of the conventional cell.", "Spin–orbit coupling narrows the gap in r²SCAN little, if at all. In our tests on such compounds of Pb, Bi or Po, that gap was typically 20 to 30% narrower than HSE06's, which may itself be too wide."]}, "run_times": {"relaxation_and_ground_state": ["The learned potential PET-MAD, first guess at the structure, which DFT may not use (3 atoms): 12 s on 4 vCPUs (AMD EPYC).", "r²SCAN single point, 4 runs (3 atoms): from 4 s (9×9×9 k-mesh) to 6 s (6×6×6 k-mesh, spin-polarised) on 4 vCPUs (AMD EPYC), summing to 20 s.", "r²SCAN relaxation (3 atoms, 7×7×7 k-mesh, 4 steps): 7 s on 4 vCPUs (AMD EPYC).", "r²SCAN single point with band energies, 2 runs (3 atoms, 7×7×7 k-mesh): 6 s (bands at 19 k-points) and 7 s (bands at 73 k-points) on 4 vCPUs (AMD EPYC).", "r²SCAN+SOC single point with band energies (3 atoms, 6×6×6 k-mesh, bands at 10 k-points): 8 s on 4 vCPUs (AMD EPYC).", "Together these used 4.0 vCPU-minutes."]}}